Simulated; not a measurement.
{"formula": "C11H12OS2", "space_group": "P-1", "property": "band gap", "method": {"name": "HSE06, without phonons or spin–orbit coupling, but for the values that name the coupling", "program": "dft", "known_error": ""}, "notes": ["HSE06's band edges were sought on its k-mesh, at points where the ground state's bands lie at or near their edges, and where its own levels pointed to a narrower gap. So a place that symmetry doesn't fix is usually taken from those bands, and is only rough.", "Coordinates of k are in the reciprocal axes of the conventional cell."], "structure": {"cell": {"a": 4.977, "b": 7.899, "c": 14.076, "alpha": 83.07, "beta": 90.01, "gamma": 73.89}, "sites": [["C", "2i", 0.0123, 0.3054, 0.2115], ["C", "2i", 0.0477, 0.0076, 0.1211], ["C", "2i", 0.1032, 0.6818, 0.4959], ["C", "2i", 0.1131, 0.9677, 0.7973], ["C", "2i", 0.1252, 0.8173, 0.752], ["C", "2i", 0.1626, 0.2845, 0.1278], ["C", "2i", 0.1808, 0.1321, 0.0843], ["C", "2i", 0.2658, 0.0962, 0.7643], ["C", "2i", 0.299, 0.4205, 0.0844], ["C", "2i", 0.4118, 0.0897, 0.6806], ["C", "2i", 0.4386, 0.7905, 0.3562], ["H", "2i", -0.0035, 0.4221, 0.247], ["H", "2i", 0.0211, 0.3307, 0.5651], ["H", "2i", 0.0329, 0.2717, 0.4463], ["H", "2i", 0.0652, 0.8903, 0.0863], ["H", "2i", 0.2855, 0.4321, 0.0064], ["H", "2i", 0.2537, 0.5552, 0.5212], ["H", "2i", 0.2499, 0.7914, 0.6895], ["H", "2i", 0.2988, 0.1129, 0.0197], ["H", "2i", 0.3674, 0.2997, 0.7913], ["H", "2i", 0.2029, 0.5505, 0.1071], ["H", "2i", 0.4098, -0.0162, 0.6386], ["H", "2i", 0.5212, 0.3822, 0.1058], ["O", "2i", 0.2555, 0.2191, 0.8213], ["S", "2i", 0.279, 0.8483, 0.4628], ["S", "2i", 0.4085, 0.6127, 0.3067]], "relaxed_in": "r²SCAN+rVV10", "starting_structure": "a measured one from the Crystallography Open Database"}, "values": {"band_gap_eV": 2.93, "gap_type": "indirect, but nearly direct", "valence_top_at": "zone-boundary point k = (0.5, 0, −0.5)", "conduction_bottom_at": "near k = (0.42, 0.23, −0.37)", "least_direct_gap_eV": 2.96, "least_direct_gap_at": "near k = (0.47, 0.06, −0.44)", "band_gap_with_spin_orbit_eV": 2.93}, "ground_state": {"method": "r²SCAN+rVV10", "program": "dft", "energy_above_hull_meV_per_atom": 140, "band_gap_eV": 2.32, "magnetic_order": "none"}, "notes_on_the_results": {"notes": ["At their nearest, the two edges' k-points lie 0.24 Å⁻¹ apart.", "Spin–orbit coupling doesn't change the gap in r²SCAN on this structure, and so is taken not to change HSE06's.", "The remaining notes are on the crystal's structure and ground state.", "Its volume ends 7% smaller than in the measured structure from which it began. The calculation leaves out thermal and zero-point expansion."]}, "run_times": {"this_property": ["HSE06 single point with band energies (52 atoms, 24 k-points, bands at 6 k-points): 44 s on 32 vCPUs (Intel Xeon).", "r²SCAN single point, 2 runs (52 atoms): 13 s (84 k-points) and 14 s (24 k-points) on 16 vCPUs.", "r²SCAN single point with band energies, 3 runs (52 atoms, 24 k-points): from 7 s (bands at 23 k-points) to 12 s (bands at 84 k-points) on 16 vCPUs (AMD EPYC), summing to 28 s.", "r²SCAN+SOC single point with band energies (52 atoms, 24 k-points, with a search for the band edges over many further k-points): 16 s on 16 vCPUs (AMD EPYC).", "Together these used 42 vCPU-minutes.", "Of these, the runs added for a study of the band edges with spin–orbit coupling (methods run: r²SCAN, r²SCAN+SOC) used 19 vCPU-minutes.", "A calculation may also rest on runs that weren't added for it."]}}